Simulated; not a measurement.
{"formula": "Ba3CaSi2", "space_group": "Ibam", "property": "surface energy and band edges", "of": {"face": "(1 1 0)", "termination": "half a plane of Ba, with Ba at 0.76 Å beneath it as cut"}, "method": {"name": "r²SCAN on a slab, with HSE06 for the band edges that are marked so", "program": "dft", "known_error": "In our tests on ten faces, ionisation energies were on average 0.4 eV off in HSE06 and 0.8 in r²SCAN, and up to 1.1 and 1.7 too low (MgO), and seven faces' affinities 0.3 and 0.4 eV off on average, and up to 0.9 and 1.2; the surface energy is untested."}, "notes": ["The band edges are the crystal's own, and leave out the face's states in the gap.", "The cut leaves half of one plane on each side, and a face that ends in a whole plane can have very different values.", "The slab is bare and stoichiometric. A learned potential (PET-OMat) chose its cut and starting positions, from which r²SCAN relaxed it, with its middle held. A reconstruction may have been missed."], "caution": "Some of these results are doubtful; see the notes after them.", "structure": {"cell": {"a": 7.693, "b": 16.066, "c": 7.276}, "sites": [["Ba", "4a", 0, 0, 0.25], ["Ba", "8j", 0.204, 0.313, 0], ["Ca", "4b", 0.5, 0, 0.25], ["Si", "8j", 0.2225, 0.6131, 0]], "relaxed_in": "r²SCAN", "starting_structure": "a calculated one from the Alexandria database", "slab": {"atoms": 36, "thickness_A": 20.8, "surface_cell": {"a": 7.28, "b": 9.62, "gamma": 67.8}}}, "values": {"surface_energy_J_per_m2": 0.67, "ionisation_energy_eV": 1.94, "electron_affinity_eV": 1.78, "ionisation_energy_hse06_eV": 2.04, "electron_affinity_hse06_eV": 1.7, "gap_at_face_eV": 0.04, "empty_surface_states_below_conduction_bottom_eV": 0.11, "tensile_surface_stress_averaged_over_directions_N_per_m": 0.4, "outer_atoms_move_out_from_slab_middle_A": {"Ba": -0.12}}, "ground_state": {"method": "r²SCAN", "program": "dft", "energy_above_hull_meV_per_atom": 44, "magnetic_order": "none"}, "notes_on_the_results": {"notes": ["Relaxing moves Ba atoms by up to 1.2 Å, so the values are of a face that has rearranged, and may no longer end as it was cut.", "The cut breaks 9.3 Ba–Si (3.26 to 3.34 Å) bonds per nm², besides 12.3 Ba–Ba (3.64 to 4.22 Å) and 3.1 Ba–Ca (3.85 Å) contacts, for the two new faces together.", "Another cut of this face gives 0.6 J/m², as the mean of its two sides.", "The remaining notes are on the crystal's structure and ground state.", "In r²SCAN, a gap as narrow as this crystal's is often half the real one, or less."]}, "run_times": {"this_property": ["The learned potential PET-OMat, first guess at the structure, which DFT may not use (12 atoms): 7 s on 4 vCPUs (Intel Xeon).", "The learned potential PET-OMat, screening and relaxations of candidate slabs, 4 runs (at most 128 atoms): from 35 s (1 face) to 6.2 min (12 faces) on 16 vCPUs (AMD EPYC), summing to 9.5 min.", "r²SCAN relaxation in a fixed cell, 8 runs (cell with vacuum): from 22 s (24 atoms, 12 k-points, 4 steps) to 67 s (36 atoms, 16 k-points, 6 steps) on 16 vCPUs, summing to 5.7 min.", "r²SCAN single point, 7 runs: from 11 s (12 atoms, 80 k-points) to 92 s (24 atoms, 16 k-points, cell with vacuum) on 4 vCPUs, summing to 4.3 min.", "r²SCAN single point, 10 runs (cell with vacuum): from 6 s (24 atoms, 6 k-points) to 43 s (36 atoms, 12 k-points) on 16 vCPUs, summing to 3.5 min.", "r²SCAN single point with band energies, 4 runs (36 atoms, cell with vacuum): from 42 s (16 k-points, bands at 16 k-points) to 1.7 min (16 k-points, bands at 15 k-points) on 16 vCPUs, summing to 4.2 min.", "r²SCAN single point with band energies, 2 runs (12 atoms, bands at 1 k-point): 11 s (32 k-points) and 20 s (48 k-points) on 4 vCPUs (Intel Xeon).", "HSE06 single point with band energies (12 atoms, 32 k-points, bands at 1 k-point): 25 s on 16 vCPUs (Intel Xeon).", "HSE06 single point with band energies, 2 runs (12 atoms, 32 k-points, bands at 4 k-points): 34 to 35 s each on 16 vCPUs (AMD EPYC).", "HSE06 single point, 4 runs (24 atoms, cell with vacuum): from 41 s (9 k-points) to 2.1 min (6 k-points) on 16 vCPUs, summing to 5.5 min.", "Together these used 8.3 vCPU-hours.", "These runs were for 4 cuts of its faces together."]}}